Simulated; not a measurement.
{"formula": "LiGaSe2", "space_group": "Pna2_1", "property": "relaxed structure and ground state", "method": {"name": "AM05", "program": "VASP 6.6.1", "in_general": "The crystal is relaxed with density functional theory in VASP, a plane-wave PAW code, using AM05, a GGA functional, with spin. DFT starts from a learned potential's guess (PET-MAD or PET-OMat) where that lies near the starting structure, and from the starting structure too where the guess goes far. A few collinear magnetic orders are tried wherever a moment survives, and the relaxation keeps the starting symmetry unless such an order lowers it. All this is at 0 K, for perfectly ordered crystals, without zero-point energy, spin–orbit coupling, a Hubbard U or long-range dispersion forces. VASP gives the energies, forces and stresses, and our own optimiser moves the atoms and the cell, with the stress corrected for the finite cutoff."}, "structure": {"cell": {"a": 6.884, "b": 8.295, "c": 6.593}, "sites": [["Li", "4a", 0.0887, 0.1214, 0], ["Ga", "4a", 0.0724, 0.626, 0.003], ["Se", "4a", 0.0652, 0.6188, 0.3705], ["Se", "4a", 0.0938, 0.1347, 0.3873]], "relaxed_in": "AM05", "starting_structure": "a measured one from the Crystallography Open Database", "before_relaxation": {"space_group": "Pna2_1", "cell": {"a": 6.832, "b": 8.237, "c": 6.535}, "sites": [["Li", "4a", 0.09, 0.122, 0], ["Ga", "4a", 0.073, 0.6259, 0.0049], ["Se", "4a", 0.0661, 0.6186, 0.3727], ["Se", "4a", 0.0936, 0.1348, 0.3884]]}}, "values": {"volume_Å3_per_atom": 23.53, "density_g_per_cm3": 4.14, "formation_energy_eV_per_atom": -0.887, "band_gap_eV": 2.19, "least_direct_gap_eV": 2.19, "magnetic_order": "none"}, "measured": ["Measured at an unlisted temperature: a = 6.832 Å, b = 8.237 Å and c = 6.535 Å (Isaenko et al., Crystal Research and Technology 38, 379, 2003; COD 1531591). The relaxed volume is 2.4% larger. In the measured cell, the relaxed fractional coordinates put every atom within 0.02 Å of its measured place."], "notes_on_the_results": {"notes": ["Relaxed LiGaSe₂: space group Pna2_1, 16 atoms in the primitive cell, 23.53 Å³ per atom, 4.14 g/cm³", "Neighbours: Li has 4 Se at 2.53 to 2.58 Å [LiSe₄ tetrahedron, angles 107 to 113°]. Ga has 4 Se (1 at 2.41 and 3 at 2.42 Å) [GaSe₄ tetrahedron, angles 107 to 113°]. Se1 has 2 Ga at 2.41 and 2.42 Å and 2 Li at 2.53 and 2.55 Å. Se2 has 2 Ga at 2.42 Å and 2 Li at 2.56 and 2.58 Å. The shortest Li–Ga distance is 3.91 Å.", "Formation energy: −0.887 eV per atom, from bcc Li (space group Im-3m), α-Ga (space group Cmce) and trigonal Se (space group P3_121).", "Magnetism: no moments survive from a start with parallel spins.", "Band gap (AM05): 2.19 eV, direct, at Γ."]}, "run_times": {"this_calculation": ["VASP, AM05 single point, 2 runs (16 atoms): 33 s (3×3×3 k-mesh, spin-polarised, light settings) and 56 s (72 k-points) on 32 vCPUs (AMD EPYC).", "The learned potential PET-OMat, finite-difference Hessian to precondition DFT's relaxation (16 atoms): 8 s on 4 vCPUs (AMD EPYC).", "VASP, AM05 relaxation (16 atoms, 3×3×3 k-mesh, 3 steps): 55 s on 32 vCPUs (AMD EPYC).", "VASP, AM05 single point with band energies (16 atoms, 36 k-points, bands at 70 k-points): 91 s on 32 vCPUs (AMD EPYC).", "Together these used 2.1 vCPU-hours."]}}